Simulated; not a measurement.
{"formula": "MnSn3", "space_group": "Cmce", "property": "surface energy and work function", "of": {"face": "(0 0 1)", "terminations": ["half a plane of Sn, with 4 Sn at 0.54 Å beneath it as cut", "half a plane of Sn, with 2 Mn at 1.09 Å beneath it as cut"]}, "method": {"name": "r²SCAN on a slab", "program": "dft", "known_error": "In our r²SCAN tests on four faces of Fe and Ni, work functions were 0.25 to 1.0 eV too low, and Fe's mean surface energy matched measurement; other magnets' are untested."}, "notes": ["The slab was started in the crystal's magnetic order, and no other was tried at the face.", "The surface stress is rough: in our test on one face of a metal, it went from 0.8 to 1.9 N/m with the mesh and the thickness.", "The moments are sizes, for each element's outermost atoms, however deep those lie. Each is within a sphere whose radius is about 0.4 of its atom's shortest bond, so a change in that bond at the face changes the value by that alone.", "The cut leaves half of one plane on each side, and a face that ends in a whole plane can have very different values.", "The cut breaks 14.3 Sn–Sn (3.03 to 3.42 Å) and 13.5 Mn–Sn (2.79 to 2.85 Å) bonds per nm², for the two new faces together.", "The slab's two sides differ, so its energy and stress are their means, and any pair of numbers is in the order of the terminations.", "The slab is bare and stoichiometric. A learned potential (PET-OMat) chose its cut and starting positions, from which r²SCAN relaxed it, with its middle held. A reconstruction may have been missed, and no other thickness was tried.", "The values leave out spin–orbit coupling.", "The remaining notes are on the crystal's structure and ground state.", "r²SCAN puts grey tin, the reference for Sn, about 0.1 eV per atom too far below white tin, the metal (against the real difference in Mehl et al., arXiv:2010.07168). So a metal's formation energy can be about 0.1 eV too high for each Sn atom, as our fit to measured intermetallics also finds, with a wide scatter. That changes its energy above the hull only where elemental Sn is a competing phase.", "r²SCAN can give a metal moments that are too large, or that the real one lacks, and can choose the wrong order."], "caution": "Some of these results are doubtful; see the notes after them.", "values": {"mean_surface_energy_J_per_m2": 0.69, "work_function_eV": [4.2, 3.99], "mean_tensile_surface_stress_averaged_over_directions_N_per_m": -0.1, "outer_atoms_move_out_from_slab_middle_A": [{"Sn": -0.24}, {"Sn": -0.17}], "moment_within_spheres_of_topmost_atoms_μB": [{"Mn": 3.72}, {"Mn": 4.05}], "their_moment_within_spheres_in_the_crystal_μB": [{"Mn": 3.65}, {"Mn": 3.65}]}, "structure": {"cell": {"a": 18.506, "b": 6.426, "c": 6.488}, "sites": [["Mn", "8d", 0.082, 0, 0], ["Sn", "8f", 0, 0.1646, 0.3324], ["Sn", "16g", 0.1697, 0.256, 0.752]], "relaxed_in": "r²SCAN", "starting_structure": "a guess, made by putting other elements into another crystal's structure, and relaxing or resizing it with learned potentials", "slab": {"atoms": 64, "thickness_A": 13.0, "surface_cell": {"a": 9.79, "b": 12.85, "gamma": 70.9}}}, "ground_state": {"method": "r²SCAN", "program": "dft", "energy_above_hull_meV_per_atom": 73, "magnetic_order": "antiferromagnetic"}, "notes_on_the_results": {"notes": ["Another cut of this face gives 0.69 J/m², as the mean of its two sides.", "Another cut of this face, which the learned potential puts about as low or lower, wasn't calculated to the end or failed a check.", "The remaining notes are on the crystal's structure and ground state.", "Against the structure on which the magnetic orders were first compared, the lowest one's relaxation strains the crystal by up to 1.3% and shifts atoms by up to 0.08 Å."]}, "run_times": {"this_property": ["The learned potential PET-OMat, first guess at the structure, which DFT may not use (16 atoms): 11 s on 4 vCPUs (AMD EPYC).", "The learned potential PET-OMat, screening and relaxations of candidate slabs, 3 runs (at most 96 atoms): from 92 s (1 face) to 5.2 min (14 faces) on 16 vCPUs (AMD EPYC), summing to 8.3 min.", "r²SCAN relaxation in a fixed cell, 5 runs (spin-polarised, cell with vacuum): from 2.4 min (32 atoms, 24 k-points, 9 steps) to 16 min (64 atoms, 12 k-points, 8 steps) on 16 vCPUs, summing to 32 min.", "r²SCAN single point, 10 runs (spin-polarised): from 76 s (16 atoms, 594 k-points) to 8.7 min (64 atoms, 30 k-points, cell with vacuum) on 16 vCPUs, summing to 33 min.", "Together these used 20 vCPU-hours.", "These runs were for 5 cuts of its faces together."]}}